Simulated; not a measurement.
{"formula": "Sc2Mn3Ni", "space_group": "P6_3/mmc", "property": "orbital make-up of the electronic states", "method": {"name": "r²SCAN, with Löwdin's projections of the states", "program": "our DFT code", "known_error": "In our tests on 61 crystals, our DFT code and VASP agreed within 0.05 eV on a centre and 1 point on a share nine times in ten, but another choice of orbitals often changes a share by 10 to 60% of itself, and typically moves a centre by 0.1 eV, or by 0.3 for an early metal's d and 0.7 for a metal's p."}, "notes": ["Our DFT code projects the states on free atoms' orbitals, made orthogonal by Löwdin's method, and our own script averages over energy, so counts and shares are approximate.", "A shell's centre is the mean energy of the middle 80% of its filled states, over all its element's atoms, and its marks are the means around their 10% and 90% points. Its count includes its share of the bonds, so a formally empty shell has one too.", "Energies are from the Fermi level, and states are counted down to −12 eV, or −17 for Sc 3d. A shell may have gaps between its marks, so its centre is a mean and needn't be a level. Weight in a distant band can pull a mark far out, and the centre too.", "Densities of states are of both spins, and are converged to about 5%, except beside narrow peaks and in dips. Those at the Fermi level are averaged over about 0.1 eV, so beside a steep edge they take in its tail.", "The rest of the states lies in shells that aren't named, such as most elements' outer s, or in no orbital, as between the atoms. Most metals' empty p shells aren't projected on, so their neighbours' counts and shares take in part of that weight.", "The d shell of Sc is wide enough to take in part of the neighbours' states, so its weight in the filled states and at the Fermi level can be too high.", "The remaining notes are on the crystal's structure and ground state.", "r²SCAN can give a metal moments that are too large, or that the real one lacks, and can choose the wrong order.", "r²SCAN's large moments on Mn made several metals' volumes over 5% too large in our tests."], "caution": "The crystal's structure or ground state is in some doubt; see the notes after the results.", "values": {"filled_shells": {"Sc 3d": {"electrons_per_atom": 2.0, "centre_eV": -1.65, "lower_mark_eV": -4.0, "upper_mark_eV": -0.2}, "Mn 3d": {"electrons_per_atom": 5.7, "centre_eV": -2.97, "lower_mark_eV": -4.1, "upper_mark_eV": -1.0}, "Ni 3d": {"electrons_per_atom": 8.8, "centre_eV": -2.22, "lower_mark_eV": -3.5, "upper_mark_eV": -1.3}}, "states_at_the_fermi_level_per_eV_per_atom": 0.82, "mean_states_per_eV_per_atom_in_ranges_from_the_fermi_level": {"−1.5 to 0 eV": 0.82, "−0.3 to 0 eV": 0.73, "0 to 0.3 eV": 0.91, "0 to 1.5 eV": 1.21}, "shares_at_the_fermi_level_percent": {"Sc 3d": 37, "Mn 3d": 36, "Ni 3d": 7, "the rest": 20}, "states_at_the_fermi_level_per_eV_per_atom_of_its_element": {"Sc 3d": 0.91, "Mn 3d": 0.59, "Ni 3d": 0.35}}, "structure": {"cell": {"a": 5.141, "c": 8.316}, "sites": [["Sc", "4f", "1/3", "2/3", 0.0609], ["Mn", "6h", 0.8341, 0.6682, 0.25], ["Ni", "2a", 0, 0, 0]], "relaxed_in": "r²SCAN", "starting_structure": "a calculated one from the Alexandria database"}, "ground_state": {"method": "r²SCAN", "program": "our DFT code", "energy_above_hull_meV_per_atom": 27, "magnetic_order": "ferrimagnetic"}, "notes_on_the_results": {"notes": ["Within 1.5 eV of the Fermi level the density of states, per eV and atom and averaged over about 0.1 eV, is highest (1.95) at +1.05 eV. Within 1.5 eV of the Fermi level it is lowest (0.68) at −0.45 eV.", "The remaining notes are on the crystal's structure and ground state.", "Another structure of this formula, one from Alexandria in space group C2/m, lies 7 meV per atom below the crystal.", "A non-collinear magnetic order, of which none was calculated, is likely to be lower.", "In its magnetic order, a distortion strains the crystal by up to 2.3% and shifts atoms by up to 0.03 Å, which is averaged out in the structure that is given."]}, "run_times": {"this_property": ["Our DFT code, r²SCAN single point with density of states (12 atoms, 320 k-points, 1,800-point k-mesh for the density of states, spin-polarised): 78 s on 16 vCPUs (Intel Xeon)."]}}